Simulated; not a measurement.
{"formula": "La5Si3", "space_group": "I4/mcm", "property": "magnetic moments under pressure", "method": {"name": "r²SCAN, from cells of slightly less and more volume with the shape and atoms relaxed, at 0 K", "program": "dft", "known_error": "In our tests of r²SCAN on three strongly magnetic metals, the net moment's fall with pressure was within 12% of the measured one in two of them, but three times too small in YFe₂, and in 29 crystals whose d ln m/d ln V was 1 or more, another meta-GGA found no magnetic order in half, and typically differed by a factor of two in the rest."}, "notes": ["The remaining notes are on the crystal's structure and ground state.", "r²SCAN can give a metal moments that are too large, or that the real one lacks, and can choose the wrong order."], "caution": "Some of these results are doubtful; see the notes after them.", "values": {"log_moment_slope_with_log_volume": 1.7, "hydrostatic_bulk_modulus_GPa": 52.2}, "structure": {"cell": {"a": 8.035, "c": 14.037}, "sites": [["La", "4c", 0, 0, 0], ["La", "16l", 0.1789, 0.6789, 0.1471], ["Si", "4a", 0, 0, 0.25], ["Si", "8h", 0.3887, 0.8887, 0]], "relaxed_in": "r²SCAN", "starting_structure": "a measured one from the Crystallography Open Database"}, "ground_state": {"method": "r²SCAN", "program": "dft", "energy_above_hull_meV_per_atom": 0, "magnetic_order": "ferromagnetic"}, "notes_on_the_results": {"notes": ["With 2% less and more volume (steps of 0.02 in ln V), and the shape and atoms relaxed, in the same magnetic order, the pressure changes by +1.09 and −0.99 GPa, which is a bulk modulus of 52.2 GPa. Each 1% of volume changes a by 0.22% and c by 0.56%.", "The integral of the spin density's size, which is 0.25 μB per atom, changes by −3.60% when squeezed and by +3.19% when stretched, so d ln m/d ln V is 1.70. The net moment changes by −0.027 and +0.020 μB per formula unit.", "Its elastic constants didn't settle whether the structure is mechanically stable, and these results are for it with its symmetry kept.", "The remaining notes are on the crystal's structure and ground state.", "Learned potentials relaxed some other structures of this formula and put them higher, and DFT didn't calculate them, so one may still be lower."]}, "run_times": {"this_property": ["r²SCAN relaxation in a fixed cell, 5 runs (16 atoms, 200 k-points, spin-polarised): from 39 s (3 steps) to 68 s (4 steps) on 16 vCPUs (AMD EPYC), summing to 4.2 min."]}}